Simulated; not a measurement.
{"material": "Au(111) on YF₃(111) (β-YF₃ structure)", "family": "metal films on oxides and halides", "design": {"metal": "Au(111)", "substrate": "YF3(111)"}, "interface": "Au(111) on YF₃(111) (β-YF₃ structure)", "metal_structure": "fcc", "model": "A clean film on a clean face, at 0 K. It is strained to a common cell with at least six of its atoms to a layer, and never to a smaller one or a multiple of that, even where the two lattices match, so it usually meets the face at many different sites. The work of adhesion is the work to part them, or twice the metal's surface energy if that is less. The contact angle follows from it by the Young–Dupré equation.", "method": "r²SCAN+rVV10 with PAW at 450 eV, in the DFT code. The learned potential PET-MAD searched for the face's reconstruction and the film's placing, and DFT relaxed the lowest that it found, with the ceramic's lower half held and the film's outer layers rigid. There is no dipole correction. Each material's crystal and surface energy, and an insulator's band edges, were calculated once beforehand, and aren't among this design's timed runs.", "check_against_measurements": {"summary": "The work of adhesion was compared with published wetting, mostly read at second hand (Harding 1970, Ogino 1973, Li 1992, Gladkikh 2015, and others). Nearly all is of liquid drops, whose works were divided by 0.78, the median ratio of the liquids' measured tensions to the calculated surface energies. On 46 pairs, changes were 0.73 J/m² off, against 0.84 for predicting none, but changes of substrate alone were no better than predicting none, and Fe, Co and Ni on silica came out about 1 J/m² too low. So the least change is supported only for a change of metal. A single contact angle, fitted to all pairs, does better, at 0.60. Pairs that reacted in the laboratory were left out, though some are allowed here, such as Ti on MgO. The angle was not scored, and the height and the barrier are unchecked. Three pairs that were found later, on Y₂O₃ and BaTiO₃, were missed by 0.4 to 0.6 J/m², and leave those figures nearly as they are. Only 16 of the listed crystals were compared, so the rest are unchecked, as are films of Sb, Bi and compounds.", "properties": {"work of adhesion": {"bar": "missed, with an error in a change of 0.73 J/m² where at most 0.45 was allowed, and 73% of signs right where 80% were needed", "least_change_taken_as_resolved": "0.8 J/m²"}}, "failed": {"a work of adhesion's change between two substrates": "an error in a change of 0.68 J/m², against a bar of 0.45 and 0.60 for predicting no change"}}, "known_limit": "The work to part is the strained film's, while the metal's surface energy is the unstrained one. The contact angle, the cap on the work of adhesion and any interface energy therefore mix the two, and may be biased where the strain changes the film's area by over 5%, as it does in this cell. The size of that bias wasn't calculated.", "work_of_adhesion_J_per_m2": 0.49, "work_to_part_J_per_m2": 0.49, "work_to_part_before_sides_relax_J_per_m2": 0.56, "work_to_part_by_PET_MAD_J_per_m2": 0.18, "contact_angle_degrees": 127, "metal_surface_energy_J_per_m2": 1.22, "ceramic_surface_energy_mean_of_both_faces_J_per_m2": 0.97, "first_layer_above_highest_ceramic_atom_angstrom": 2.11, "first_layer_to_nearest_ceramic_atom": {"Au–F": {"least_angstrom": 2.41, "mean_angstrom": 2.94}, "Au–Y": {"least_angstrom": 3.15, "mean_angstrom": 3.85}}, "in_the_top_angstrom_of_a_cell_of_the_bare_face": "4 F", "area_angstrom2": 119.0, "film_principal_strains": [0.067, 0.0217], "angle_as_laid_between_film_shortest_in_plane_bond_and_face_shortest_repeat_degrees": 30.8, "k_mesh": [3, 2, 1], "electron_barrier_with_HSE06_edges_eV": 4.85, "ceramic_HSE06_gap_on_its_mesh_eV": 10.32, "barrier_range_over_the_middle_atoms_eV": 0.6, "barrier_definition": "The bulk's HSE06 conduction edge, lined up on the electrostatic potential at the slab's middle atoms, less the slab's r²SCAN+rVV10 Fermi level. The range is the span of those atoms' line-ups. That span is between single sites of a thin, relaxed slab, and isn't the mean's error. In 173 test designs the innermost atoms alone moved the mean by at most about 0.25 eV.", "bulk_HSE06_and_r2SCAN_edges_seconds_on_16_CPUs": 31, "crystals": ["YF₃ is indexed in Pnma, with a = 6.364 Å, b = 6.838 Å, c = 4.347 Å, as DFT relaxed it. It started from the Crystallography Open Database's entry 4124705, which PET-MAD relaxed first."], "structure_relaxed_by_PET_MAD": {"cell_angstrom": [[2.452, 7.723, 0.0], [-12.963, 7.723, 0.0], [0.0, 0.0, 29.582]], "elements": ["F", "F", "F", "F", "F", "F", "F", "F", "Y", "Y", "F", "F", "F", "F", "Y", "Y", "Y", "Y", "F", "F", "F", "F", "Y", "Y", "F", "F", "F", "F", "F", "F", "F", "F", "F", "F", "F", "F", "F", "F", "F", "F", "Y", "Y", "F", "F", "F", "F", "Y", "Y", "Y", "Y", "F", "F", "F", "F", "Y", "Y", "F", "F", "F", "F", "F", "F", "F", "F", "F", "F", "F", "F", "F", "F", "F", "F", "Y", "Y", "F", "F", "F", "F", "Y", "Y", "Y", "Y", "F", "F", "F", "F", "Y", "Y", "F", "F", "F", "F", "F", "F", "F", "F", "Au", "Au", "Au", "Au", "Au", "Au", "Au", "Au", "Au", "Au", "Au", "Au", "Au", "Au", "Au", "Au", "Au", "Au", "Au", "Au", "Au", "Au", "Au", "Au", "Au", "Au", "Au", "Au", "Au", "Au", "Au", "Au", "Au", "Au", "Au", "Au", "Au", "Au", "Au", "Au", "Au", "Au", "Au", "Au", "Au", "Au", "Au", "Au", "Au", "Au", "Au", "Au", "Au", "Au", "Au", "Au", "Au", "Au", "Au", "Au"], "positions_angstrom": [[-0.987, 6.795, 5.5], [-8.694, 6.795, 5.5], [-4.202, 9.052, 5.818], [-11.909, 9.052, 5.818], [-0.97, 3.662, 6.091], [-6.226, 11.386, 6.091], [-3.184, 5.338, 6.112], [-8.44, 13.062, 6.112], [-2.946, 7.451, 6.529], [-10.653, 7.451, 6.529], [-5.092, 3.462, 6.693], [-10.348, 11.185, 6.693], [-1.115, 8.984, 6.56], [-8.822, 8.984, 6.56], [0.453, 7.324, 7.004], [-7.254, 7.324, 7.004], [-2.931, 3.373, 7.166], [-8.186, 11.096, 7.166], [-1.232, 1.601, 7.388], [-6.487, 9.324, 7.388], [-5.026, 6.955, 7.369], [-10.282, 14.678, 7.369], [0.62, 2.959, 7.475], [-4.636, 10.682, 7.475], [0.86, 5.274, 7.773], [-6.847, 5.274, 7.773], [-1.487, 6.739, 8.098], [-9.194, 6.739, 8.098], [-3.244, 8.944, 8.188], [-10.951, 8.944, 8.188], [-1.248, 3.982, 8.595], [-6.503, 11.705, 8.595], [-3.598, 4.926, 8.676], [-8.853, 12.649, 8.676], [0.817, 7.484, 9.17], [-6.89, 7.484, 9.17], [-3.288, 2.166, 9.217], [-8.543, 9.89, 9.217], [-5.745, 3.548, 9.325], [-11.0, 11.272, 9.325], [-5.464, 5.787, 9.659], [-10.72, 13.51, 9.659], [0.08, 1.859, 9.786], [-5.176, 9.582, 9.786], [-3.614, 7.111, 9.885], [-11.321, 7.111, 9.885], [-1.919, 5.578, 10.058], [-7.174, 13.301, 10.058], [-2.999, 9.29, 10.397], [-10.706, 9.293, 10.396], [-1.28, 7.76, 10.62], [-8.989, 7.763, 10.617], [0.278, 5.3, 10.649], [-7.432, 5.3, 10.655], [-1.886, 1.411, 10.788], [-7.14, 9.131, 10.792], [-1.586, 3.602, 11.172], [-6.849, 11.325, 11.169], [-4.048, 4.963, 11.284], [-9.309, 12.685, 11.289], [1.942, 7.378, 11.331], [-5.753, 7.383, 11.322], [-1.303, 9.97, 11.798], [-9.014, 9.967, 11.81], [-3.667, 10.88, 11.911], [-11.374, 10.877, 11.924], [-1.642, 5.9, 12.323], [-9.358, 5.904, 12.314], [-3.412, 8.105, 12.403], [-11.122, 8.103, 12.382], [-0.545, 1.866, 12.724], [-5.79, 9.594, 12.718], [-0.274, 4.155, 13.029], [-5.52, 11.885, 13.014], [0.107, 7.884, 13.238], [-7.597, 7.895, 13.195], [1.604, 5.492, 13.112], [-6.102, 5.505, 13.094], [-4.417, 3.791, 13.329], [-9.666, 11.519, 13.336], [2.301, 7.53, 13.488], [-5.397, 7.535, 13.485], [-3.794, 5.925, 14.004], [-9.046, 13.658, 14.005], [-2.272, 3.679, 13.84], [-7.52, 11.413, 13.836], [-1.949, 7.409, 14.001], [-9.651, 7.421, 13.971], [-1.745, 9.559, 14.368], [-9.413, 9.561, 14.395], [-3.946, 11.209, 14.465], [-11.643, 11.187, 14.483], [-0.678, 5.71, 14.664], [-8.377, 5.737, 14.64], [-3.955, 8.223, 14.942], [-11.639, 8.274, 14.883], [-6.63, 13.987, 17.186], [-4.14, 18.599, 17.165], [-4.052, 15.475, 17.116], [-9.224, 15.406, 17.265], [-6.724, 20.082, 17.146], [-6.622, 17.025, 17.164], [-11.818, 17.007, 17.133], [-9.307, 21.717, 17.11], [-9.289, 18.636, 17.139], [-14.37, 18.574, 17.16], [-11.893, 23.212, 17.176], [-11.864, 20.1, 17.161], [-16.982, 20.178, 17.141], [-14.522, 24.887, 17.214], [-14.438, 21.589, 17.176], [-5.834, 15.521, 19.451], [-5.775, 12.415, 19.447], [-3.3, 17.046, 19.447], [-8.428, 17.078, 19.422], [-8.368, 13.937, 19.466], [-5.889, 18.603, 19.456], [-11.011, 18.577, 19.429], [-10.993, 15.506, 19.462], [-8.487, 20.153, 19.431], [-13.595, 20.131, 19.46], [-13.57, 17.048, 19.462], [-11.065, 21.676, 19.449], [-16.208, 21.7, 19.444], [-16.149, 18.612, 19.45], [-13.666, 23.228, 19.425], [-5.033, 17.063, 21.714], [-4.986, 13.973, 21.714], [-4.939, 10.884, 21.714], [-7.626, 18.607, 21.714], [-7.579, 15.518, 21.714], [-7.532, 12.429, 21.714], [-10.218, 20.152, 21.714], [-10.171, 17.063, 21.714], [-10.124, 13.973, 21.714], [-12.811, 21.697, 21.714], [-12.764, 18.607, 21.714], [-12.717, 15.518, 21.714], [-15.404, 23.241, 21.714], [-15.356, 20.152, 21.714], [-15.31, 17.063, 21.714], [-6.699, 13.973, 24.082], [-4.2, 18.607, 24.082], [-4.154, 15.518, 24.082], [-9.292, 15.518, 24.082], [-6.793, 20.152, 24.082], [-6.746, 17.063, 24.082], [-11.884, 17.063, 24.082], [-9.386, 21.697, 24.082], [-9.338, 18.607, 24.082], [-14.477, 18.607, 24.082], [-11.978, 23.241, 24.082], [-11.931, 20.152, 24.082], [-17.069, 20.152, 24.082], [-14.571, 24.786, 24.082], [-14.524, 21.697, 24.082]]}, "structure_relaxed_by_DFT": {"cell_angstrom": [[2.452, 7.723, 0.0], [-12.963, 7.723, 0.0], [0.0, 0.0, 29.582]], "elements": ["F", "F", "F", "F", "F", "F", "F", "F", "Y", "Y", "F", "F", "F", "F", "Y", "Y", "Y", "Y", "F", "F", "F", "F", "Y", "Y", "F", "F", "F", "F", "F", "F", "F", "F", "F", "F", "F", "F", "F", "F", "F", "F", "Y", "Y", "F", "F", "F", "F", "Y", "Y", "Y", "Y", "F", "F", "F", "F", "Y", "Y", "F", "F", "F", "F", "F", "F", "F", "F", "F", "F", "F", "F", "F", "F", "F", "F", "Y", "Y", "F", "F", "F", "F", "Y", "Y", "Y", "Y", "F", "F", "F", "F", "Y", "Y", "F", "F", "F", "F", "F", "F", "F", "F", "Au", "Au", "Au", "Au", "Au", "Au", "Au", "Au", "Au", "Au", "Au", "Au", "Au", "Au", "Au", "Au", "Au", "Au", "Au", "Au", "Au", "Au", "Au", "Au", "Au", "Au", "Au", "Au", "Au", "Au", "Au", "Au", "Au", "Au", "Au", "Au", "Au", "Au", "Au", "Au", "Au", "Au", "Au", "Au", "Au", "Au", "Au", "Au", "Au", "Au", "Au", "Au", "Au", "Au", "Au", "Au", "Au", "Au", "Au", "Au"], "positions_angstrom": [[-0.987, 6.795, 5.5], [-8.694, 6.795, 5.5], [-4.202, 9.052, 5.818], [-11.909, 9.052, 5.818], [-0.97, 3.662, 6.091], [-6.226, 11.386, 6.091], [-3.184, 5.338, 6.112], [-8.44, 13.062, 6.112], [-2.946, 7.451, 6.529], [-10.653, 7.451, 6.529], [-5.092, 3.462, 6.693], [-10.348, 11.185, 6.693], [-1.115, 8.984, 6.56], [-8.822, 8.984, 6.56], [0.453, 7.324, 7.004], [-7.254, 7.324, 7.004], [-2.931, 3.373, 7.166], [-8.186, 11.096, 7.166], [-1.232, 1.601, 7.388], [-6.487, 9.324, 7.388], [-5.026, 6.955, 7.369], [-10.282, 14.678, 7.369], [0.62, 2.959, 7.475], [-4.636, 10.682, 7.475], [0.86, 5.274, 7.773], [-6.847, 5.274, 7.773], [-1.487, 6.739, 8.098], [-9.194, 6.739, 8.098], [-3.244, 8.944, 8.188], [-10.951, 8.944, 8.188], [-1.248, 3.982, 8.595], [-6.503, 11.705, 8.595], [-3.598, 4.926, 8.676], [-8.853, 12.649, 8.676], [0.817, 7.484, 9.17], [-6.89, 7.484, 9.17], [-3.288, 2.166, 9.217], [-8.543, 9.89, 9.217], [-5.745, 3.548, 9.325], [-11.0, 11.272, 9.325], [-5.464, 5.787, 9.659], [-10.72, 13.51, 9.659], [0.08, 1.859, 9.786], [-5.176, 9.582, 9.786], [-3.614, 7.111, 9.885], [-11.321, 7.111, 9.885], [-1.919, 5.578, 10.058], [-7.174, 13.301, 10.058], [-2.991, 9.29, 10.388], [-10.694, 9.294, 10.385], [-1.282, 7.758, 10.591], [-8.989, 7.761, 10.59], [0.284, 5.297, 10.664], [-7.428, 5.299, 10.66], [-1.885, 1.39, 10.81], [-7.136, 9.112, 10.812], [-1.586, 3.595, 11.136], [-6.845, 11.318, 11.14], [-4.043, 4.954, 11.253], [-9.302, 12.677, 11.261], [1.975, 7.375, 11.315], [-5.73, 7.383, 11.318], [-1.302, 9.984, 11.767], [-9.009, 9.977, 11.786], [-3.654, 10.892, 11.879], [-11.353, 10.889, 11.891], [-1.659, 5.903, 12.269], [-9.372, 5.906, 12.268], [-3.407, 8.131, 12.353], [-11.113, 8.125, 12.338], [-0.515, 1.878, 12.696], [-5.772, 9.605, 12.707], [-0.244, 4.173, 12.949], [-5.492, 11.9, 12.95], [0.111, 7.921, 13.066], [-7.602, 7.929, 13.065], [1.638, 5.505, 13.071], [-6.074, 5.521, 13.052], [-4.394, 3.817, 13.293], [-9.641, 11.542, 13.305], [2.308, 7.55, 13.484], [-5.399, 7.555, 13.504], [-3.768, 5.956, 13.938], [-9.021, 13.692, 13.948], [-2.242, 3.707, 13.769], [-7.494, 11.436, 13.778], [-1.919, 7.439, 13.924], [-9.628, 7.444, 13.906], [-1.691, 9.583, 14.292], [-9.376, 9.578, 14.33], [-3.931, 11.217, 14.403], [-11.636, 11.185, 14.415], [-0.621, 5.743, 14.538], [-8.327, 5.771, 14.526], [-3.87, 8.28, 14.844], [-11.587, 8.333, 14.796], [-6.644, 13.966, 16.995], [-4.153, 18.618, 16.943], [-4.021, 15.424, 16.84], [-9.203, 15.331, 17.093], [-6.741, 20.041, 16.952], [-6.502, 16.952, 16.968], [-11.858, 16.979, 16.903], [-9.29, 21.761, 16.897], [-9.374, 18.783, 16.944], [-14.373, 18.55, 16.952], [-11.882, 23.17, 17.013], [-11.943, 20.113, 16.954], [-16.959, 20.193, 16.935], [-14.556, 24.956, 17.008], [-14.451, 21.572, 16.967], [-5.818, 15.483, 19.223], [-5.753, 12.379, 19.194], [-3.319, 17.023, 19.187], [-8.415, 17.102, 19.119], [-8.344, 13.904, 19.248], [-5.887, 18.584, 19.213], [-11.031, 18.546, 19.17], [-10.989, 15.525, 19.223], [-8.485, 20.166, 19.198], [-13.601, 20.123, 19.231], [-13.58, 17.046, 19.224], [-11.049, 21.629, 19.215], [-16.208, 21.715, 19.203], [-16.139, 18.616, 19.214], [-13.68, 23.236, 19.165], [-5.024, 17.052, 21.429], [-4.977, 13.962, 21.429], [-4.93, 10.873, 21.429], [-7.617, 18.596, 21.429], [-7.57, 15.507, 21.429], [-7.523, 12.418, 21.429], [-10.209, 20.141, 21.429], [-10.162, 17.052, 21.429], [-10.115, 13.962, 21.429], [-12.802, 21.686, 21.429], [-12.755, 18.596, 21.429], [-12.708, 15.507, 21.429], [-15.394, 23.23, 21.429], [-15.347, 20.141, 21.429], [-15.3, 17.052, 21.429], [-6.69, 13.962, 23.796], [-4.191, 18.596, 23.796], [-4.144, 15.507, 23.796], [-9.282, 15.507, 23.796], [-6.784, 20.141, 23.796], [-6.737, 17.052, 23.796], [-11.875, 17.052, 23.796], [-9.376, 21.686, 23.796], [-9.329, 18.596, 23.796], [-14.467, 18.596, 23.796], [-11.969, 23.23, 23.796], [-11.922, 20.141, 23.796], [-17.06, 20.141, 23.796], [-14.561, 24.775, 23.796], [-14.514, 21.686, 23.796]]}, "run_times": ["search of a film's placings with PET-MAD (156 atoms): 63 s on 16 vCPUs (AMD EPYC).", "r²SCAN+rVV10 relaxation of a slab, 5 runs (60 to 156 atoms): 56 to 564 s each on 16 vCPUs (AMD EPYC, Intel Xeon).", "r²SCAN+rVV10 levels of a slab (156 atoms): 385 s on 16 vCPUs (Intel Xeon)."]}